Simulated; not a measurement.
{"formula": "BaNb2O6", "space_group": "Pmma", "property": "orbital make-up of the electronic states", "method": {"name": "r²SCAN, with Löwdin's projections of the states", "program": "our DFT code", "known_error": "In our tests on 61 crystals, our DFT code and VASP agreed within 0.05 eV on a centre and 1 point on a share nine times in ten, but another choice of orbitals often changes a share by 10 to 60% of itself, and typically moves a centre by 0.1 eV, or by 0.3 for an early metal's d and 0.7 for a metal's p."}, "notes": ["Our DFT code projects the states on free atoms' orbitals, made orthogonal by Löwdin's method, and our own script averages over energy, so counts and shares are approximate.", "A shell's centre is the mean energy of the middle 80% of its filled states, over all its element's atoms, and its marks are the means around their 10% and 90% points. Its count includes its share of the bonds, so a formally empty shell has one too.", "What a shell has below the lowest energy that is counted, as in the 2s bands of N, O and F, is left out, so its count can be short.", "Energies are from the valence-band top, and states are counted down to −12 eV, or −17 for Ba 5p. A shell may have gaps between its marks, so its centre is a mean and needn't be a level. Weight in a distant band can pull a mark far out, and the centre too.", "The shares of the highest filled and the lowest empty state are means over any states that are degenerate with them. Those within 0.3 eV can differ, since a flatter band nearby can outweigh that state.", "The rest of the states lies in shells that aren't named, such as most elements' outer s, or in no orbital, as between the atoms. Most metals' empty p shells aren't projected on, so their neighbours' counts and shares take in part of that weight.", "The empty d shell of Ba is projected on for the shares, and not for the counts.", "The d shell of Ba is wide enough to take in part of the neighbours' states, so its weight in the filled states can be too high.", "These states are calculated without spin–orbit coupling, which would split Ba 5p.", "The remaining notes are on the crystal's structure and ground state.", "A real form can lie above another if it is made at high pressure or temperature. DFT can also misrank two forms, as r²SCAN puts rutile above anatase, and hcp Co above bcc.", "The gap in r²SCAN is typically 20 to 30% too narrow, by our tests."], "structure": {"cell": {"a": 10.506, "b": 3.924, "c": 6.161}, "sites": [["Ba", "2e", 0.25, 0, 0.1828], ["Nb", "4j", 0.0775, 0.5, 0.7147], ["O", "2b", 0, 0.5, 0], ["O", "2f", 0.25, 0.5, 0.844], ["O", "4i", 0.0849, 0, 0.7205], ["O", "4j", 0.1076, 0.5, 0.3968]], "relaxed_in": "r²SCAN", "starting_structure": "a calculated one from the Materials Project"}, "values": {"filled_shells": {"Ba 5p": {"electrons_per_atom": 5.9, "centre_eV": -11.04, "lower_mark_eV": -11.2, "upper_mark_eV": -10.6}, "Nb 4d": {"electrons_per_atom": 2.5, "centre_eV": -3.86, "lower_mark_eV": -5.1, "upper_mark_eV": -2.1}, "O 2p": {"electrons_per_atom": 4.9, "centre_eV": -2.37, "lower_mark_eV": -4.6, "upper_mark_eV": -0.7}}, "shares_within_0.3_eV_of_the_valence_band_top_percent": {"O 2p": 98, "Ba 5d": 1, "the rest": 1}, "shares_within_0.3_eV_of_the_conduction_band_bottom_percent": {"Nb 4d": 93, "O 2p": 5, "the rest": 1}, "shares_of_the_highest_filled_state_percent": {"O 2p": 99, "the rest": 1}, "shares_of_the_lowest_empty_state_percent": {"Nb 4d": 98, "O 2p": 1}}, "ground_state": {"method": "r²SCAN", "program": "our DFT code", "energy_above_hull_meV_per_atom": 36, "magnetic_order": "none"}, "notes_on_the_results": {"notes": ["The highest energy at which Ba 5p holds most of the states is −10.80 eV, and the next band begins 5.25 eV above that.", "The remaining notes are on the crystal's structure and ground state.", "The crystal lies 36 meV per atom above another structure of this formula, a measured one (COD 1534920) in space group P2_1/c."]}, "run_times": {"this_property": ["Our DFT code, r²SCAN single point with density of states, 2 runs (18 atoms, 84 k-points, 756-point k-mesh for the density of states): 17 to 24 s each on 16 vCPUs (AMD EPYC).", "Of these, the runs added for the analysis of the shells used 4.5 vCPU-minutes.", "Of these, the runs added for the analysis of the band edges used 6.4 vCPU-minutes."]}}